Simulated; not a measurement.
{"formula": "K5Na3Mo4O16", "space_group": "P1", "property": "point defect", "of": {"defect": "O vacancy", "site": ["O", "1a", 0.7585, 0.0526, 0.6735]}, "method": {"name": "HSE06 supercell at one k-point, with the atoms held where r²SCAN left them after a search in PBEsol, and corrected for its size", "program": "VASP 6.6.1, with our DFT code for the band gap and the permittivities, and pydefect 0.10.1 for the correction", "known_error": "Seven anion vacancies' levels were 0.5 eV from measured ones on average."}, "notes": ["In such a compound of Mo, HSE06's gap may be too wide as well as too narrow, and the levels' depths err with it.", "The remaining notes are on the crystal's structure and ground state.", "In a wide-gap oxide of Ti, V, Nb, Ta, Mo or W, the gap in r²SCAN is typically 0 to 15% below the measured edge of absorption, by our tests."], "caution": "Some of these results are doubtful; see the notes after them.", "structure": {"cell": {"a": 5.924, "b": 5.942, "c": 15.027, "alpha": 90.99, "beta": 89.56, "gamma": 119.13}, "sites": [["K", "1a", 0, 0, 0], ["K", "1a", 0.092, 0.0808, 0.4989], ["K", "1a", 0.4081, 0.7124, 0.1714], ["K", "1a", 0.6388, 0.3052, 0.8316], ["K", "1a", 0.7844, 0.4251, 0.3357], ["Na", "1a", 0.3369, 0.6683, 0.6787], ["Na", "1a", 0.705, 0.3585, 0.082], ["Na", "1a", 0.725, 0.3771, 0.5894], ["Mo", "1a", 0.0089, 1.0139, 0.7227], ["Mo", "1a", 0.0715, 0.0484, 0.2226], ["Mo", "1a", 0.3383, 0.6676, 0.9411], ["Mo", "1a", 0.4262, 0.7346, 0.4535], ["O", "1a", 0.0015, 0.5327, 0.9578], ["O", "1a", 0.0516, 0.1085, 0.8353], ["O", "1a", 0.1559, 0.5929, 0.5263], ["O", "1a", 0.3021, 0.225, 0.6675], ["O", "1a", 0.3169, 0.6342, 0.3435], ["O", "1a", 0.4117, 0.202, 0.2104], ["O", "1a", 0.4311, 0.7103, 0.8283], ["O", "1a", 0.4519, 0.4808, 0.9964], ["O", "1a", 0.4876, 0.973, -0.0041], ["O", "1a", 0.5732, 0.0733, 0.4673], ["O", "1a", 0.6389, 0.6221, 0.4865], ["O", "1a", 0.7585, 0.0526, 0.6735], ["O", "1a", 0.9464, 0.6915, 0.7081], ["O", "1a", 0.9367, 0.7466, 0.1657], ["O", "1a", 0.9529, 0.2314, 0.1678], ["O", "1a", 0.9652, 0.994, 0.3335]], "relaxed_in": "r²SCAN", "starting_structure": "a calculated one from the Materials Project"}, "values": {"host_band_gap_eV": 5.88, "stable_charges": [2, 0], "transition_levels": [{"charges": "+2/0", "above_valence_band_eV": 3.78, "below_conduction_band_eV": 2.1}]}, "ground_state": {"method": "r²SCAN", "program": "our DFT code", "energy_above_hull_meV_per_atom": 6, "magnetic_order": "none"}, "notes_on_the_results": {"notes": ["Charges from +2 to −2 were calculated, in a supercell of 84 atoms whose images lie 10.2 Å apart. There, at one mean-value k-point, away from Γ, VASP relaxed eleven defect structures with PBEsol, and then, with r²SCAN, the best at each charge that the defect held. A relaxation stops, often at its first step in the second functional, once it is predicted to gain under 4 meV more in the first or 8 meV in the second, and that gain is counted. One that runs out of steps may have up to 50 meV left. The size correction (after Kumagai and Oba) uses a static permittivity of 6.0 to 8.2 by axis. Of two sites it is on the one that is lowest at a charge of +2, by 0.54 eV in PBEsol. Its other charges were started only there, and on another site its levels may differ. Of the 16 sites that O has, only three were calculated.", "VASP then ran HSE06 on four of the defect's structures and on the perfect cell, with the atoms held. Those are the states that were stable in r²SCAN or might become so, and the hybrid hasn't tested any other charge. The valence-band top is the perfect cell's highest level, moved by r²SCAN's step from its k-point to the true top, and the gap of 5.9 eV is HSE06's by our DFT code.", "As the Fermi level rises through the gap, the defect's charge goes from +2 to 0. (+2/0) lies 3.78 eV above the valence-band top and 2.10 eV below the conduction-band bottom. It takes more than one electron at once (negative U), and there the charge +1 lies 0.12 eV higher. No negative state was found to be stable in the gap (though the crossing (0/−1) lies only 0.08 eV inside the conduction band).", "Counting from the valence-band top, the study from r²SCAN's energies, in the same gap, has (+2/0) at 3.78 eV; (0/−1) at 5.55 eV.", "At a charge of +2, one O atom nearby moves 2.6 Å, into the empty site (so that the vacancy is then on that atom's site), and then has 1 Mo at 1.76 Å. At a charge of 0, its nearest Mo (at first 1.78 Å away) moves about 0.2 Å outwards.", "At a charge of +1, HSE06 leaves a force of 1.9 eV/Å, net of any in the perfect cell, on an atom of a localised state that misses being stable by 0.12 eV, so that state might gain up to some tenths of an eV by relaxing.", "It didn't settle on every site, so a lower one may have been missed.", "At a charge of +2 the vacancy has moved from the site that is named to a neighbouring one, which may be of another kind. Only the nearest neighbours are listed, so longer bonds may be left out.", "The remaining notes are on the crystal's structure and ground state.", "The crystal's relaxation moved far from the starting structure."]}, "run_times": {"this_property": ["Our DFT code, r²SCAN single point (28 atoms, 24 k-points): 16 s on 16 vCPUs (Intel Xeon).", "Our DFT code, HSE06 single point with band energies (28 atoms, 12 k-points, bands at 3 k-points): 3.5 min on 16 vCPUs (Intel Xeon).", "Our DFT code, r²SCAN single point with band energies (28 atoms, 50 k-points, bands at 4 k-points): 12 s on 16 vCPUs (AMD EPYC).", "Our DFT code, r²SCAN DFPT Γ-point phonons, permittivity and Born charges with their ground state (28 atoms, 24 k-points, further k-points of its own for the field's response): 89 s on 16 vCPUs (AMD EPYC).", "pydefect, finite-size charge corrections, 15 runs: 2 to 3 s each on 4 vCPUs (Intel Xeon), summing to 33 s.", "Its runs, timed or not, include those on the perfect crystal, and the semilocal search for the defect's structures."]}}